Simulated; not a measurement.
{"subject": "A step of wet etching: the Si–O bond of Si(OH)₂–O in the ring Si(OH)₂O(SiH₂O), attacked in water by water, with 3 further water molecules", "context": "The cluster is a free molecule that stands for one site of strained SiO₂, with no lattice to hold it. The etchant is met in rinses and every aqueous bath. Clusters and etchants are crossed systematically, so this needn't be a workable etch, and one step's rate isn't a film's etch rate.", "cluster_smiles": "O[Si:1]1(O)O[SiH2][O:2]1", "etchant_smiles": "[OH2:3]", "numbered_atoms": "1 is the centre, 2 leaves it, and 3 or an atom like it attacks. Protons on N, O, S and halogens are free to move, so the names are of the starting forms.", "total_charge": 0, "method": {"search": "A learned potential (OrbMol-v2), with a correction for the solvent that we fitted to DFT, searched at random for the complexes, intermediates and saddles, with protons passing directly or by way of the other molecules. It kept only paths on which the named etchant breaks the named bond, though a water may bind the centre too, and which leave the cluster's other bonds whole. So an attack by another of the molecules, on another bond or on a capping group may be faster. Most of that search ran on a quicker network that we taught to copy the potential, which then refined the lowest. All structures are closed shells, so no path by way of radicals, or of the solid's own electrons and holes, was searched.", "structures_and_vibrations": "B3LYP-D4 in PySCF, in a C-PCM continuum of water with SMD's radii (but at least 2 Å for metals), then converged the lowest candidates, followed each saddle downhill to both its ends by relaxations in short steps, and gave the vibrations, by differences of its forces. Its basis is def2-SVP on H to F, and def2-TZVP on heavier atoms without the main groups' f functions, with diffuse functions on N, chalcogens and halogens. Every structure, vibration and energy here is from DFT or beyond. ", "energies": "Final energies are single points by PySCF, in the def2-TZVPD basis with density fitting, in SMD's continuum of water at 25 °C, with SMD18's radii for Br and I and at least 2 Å for each metal. Elements past Kr have def2's scalar-relativistic core potentials, and there is no other relativity, no spin–orbit coupling and no counterpoise correction. The second continuum is C-PCM, with 1.2 times the van der Waals radii (1.32 Å for H, and at least 2.4 Å for metals) and no surface tensions. The values in a vacuum are on the same structures. There most ions with two or more negative charges don't bind their last electrons, which only the basis holds in. CCSD(T) is a composite estimate of its basis limit in a vacuum, with ωB97M-V's solvation energy added: Hartree–Fock in quadruple zeta, MP2's correlation extrapolated from triple and quadruple zeta (both by PySCF), and Psi4's DLPNO-CCSD(T) less its local MP2 in triple zeta, with its normal cut-offs, but for a tight one on pairs and looser ones on triples. The bases are jun-cc-pV(n+d)Z for H, B to F and Al to Cl, cc-pwCVnZ for the d block, and aug-cc-pwCVnZ less its highest diffuse shell for the heavier p block, with core potentials from Cu on. The d block's outer cores and the heavier p block's d shells are correlated, and other cores are frozen. On 14 small reactions of ours, the local approximation was 0.014 eV (0.6% of their mean size) from canonical CCSD(T) on average, and at most 0.04 eV (3%), and bound every complex a little too weakly.", "charges_and_bond_orders": "Charges, Wiberg's bond orders (both in intrinsic atomic orbitals) and frontier levels are ωB97M-V's in SMD. Atoms are numbered by their lines in that point's own structure, and angles are in degrees.", "free_energies": "A free energy adds to each method's energy the zero-point and thermal terms of a rigid rotor and harmonic oscillator, with Grimme's free-rotor entropy for soft modes, at 1 mol/L. Each state is the lowest arrangement that was found for it, with no symmetry number or entropy of conformers, so values are for one bond. Changes of conformer and of hydrogen bonds, the moves of protons away from an intermediate's centre or within the reactants' and products' complexes, and a metal's uptake of water are all taken to be fast.", "barriers_and_rates": "The barrier is the largest rise in free energy along the path, from the separate reactants, their complex, or any intermediate that is reached before that rise's top. B3LYP-D4, with estimated thermal terms, judges which minima off the path are so reached. But where such a minimum seemed deep enough to raise the barrier, and its way in lay within about 30 kJ/mol of that top, ωB97M-V at 25 °C settles it for all methods. Every method's barrier is along the path that is lowest by ωB97M-V, which needn't be its own lowest. Rates are Eyring's, with no tunnelling or recrossing. The continuum is that of pure water at 25 °C at every temperature, which is a rough stand-in for a hot or concentrated bath, and its own entropy is counted in the energy. Bringing molecules together costs a gas's entropy here, so a barrier from the separate reactants probably grows too fast with temperature, by roughly 15 kJ/mol in 100 K, and these rates give no reliable activation energy."}, "known_errors": "These calculations missed their check against measurements, in every method. On 31 measured rates of molecules in water, ωB97M-V's barriers are 13 kJ/mol (17%) off on average, which is over a hundredfold in rate. It orders 49 of 53 clearly different pairs of molecules' rates rightly, but its differences are about as far off as the measured ones are large. Against 19 etch rates of Si, Ge and their compounds, each taken as one site's barrier, it's 27 kJ/mol (30%) off, and orders only 16 of 21 clear pairs rightly, so it doesn't predict selectivities. Its 22 activation energies are 30 kJ/mol (51%) too low on average. No molecule tested an oxidation, fluoride's attack on Si, or any bond of Si or Ge but Si–O, and nothing tested HfO₂, ZrO₂, a low-k film or any III–V compound but AlN. For Si–O bonds, ωB97M-V's barriers are 13 kJ/mol (19%) too high on average for four methylsiloxanes with H₃O⁺ and OH⁻, but 30 (30%) too low against six etch rates of silica. In our own tests, three new searches in place of the one, with an earlier and less thorough way of following them up, moved 102 barriers by 4 kJ/mol (6%) on average, 13 of them by over 10, and by at most 26. Converging and vibrating the structures again in a triple-zeta basis on every atom moved 21 smaller cases' barriers by 1.2 kJ/mol (1.4%) on average, and by at most 4. The forces leave out the grid's response. Adding it, on a finer grid, moved 34 structures' free energies by 0.3 kJ/mol on average (0.4% of a typical barrier), and by at most 3.", "separate_reactants": {"about": "The zero of every level is the cluster alone at 1 mol/L, and the etchant together with its waters at 13.8 mol/L, which is pure water's 55.3 shared among such clusters, each in the continuum.", "cluster": {"centre": "Si2", "centre's_charge": 1.96, "centre's_neighbours": [{"atoms": "Si2–O6", "group": "O(Si), which leaves", "length_ang": 1.675, "bond_order": 0.67, "charge": -1.05, "hydrogen_bonds_accepted": 0}, {"atoms": "Si2–O1", "group": "OH", "length_ang": 1.617, "bond_order": 0.8, "charge": -0.89, "hydrogen_bonds_accepted": 0, "angle_from_the_leaving_atom": 117}, {"atoms": "Si2–O3", "group": "OH", "length_ang": 1.615, "bond_order": 0.79, "charge": -0.9, "hydrogen_bonds_accepted": 0, "angle_from_the_leaving_atom": 112}, {"atoms": "Si2–O4", "group": "O(Si)", "length_ang": 1.676, "bond_order": 0.67, "charge": -1.05, "hydrogen_bonds_accepted": 0, "angle_from_the_leaving_atom": 89}], "highest_filled_eV": -11.445, "lowest_empty_eV": 0.662}, "etchant_with_its_waters": {"molecules": "4 H₂O", "highest_filled_eV": -11.552}}, "mechanism": "associative: the centre takes a new group, and the bond breaks afterwards", "lowest_path_found": [{"point": "the reactants' complex", "molecules": "Si₂H₄O₄ + 4 H₂O", "free_energy_at_25_C_kJ_per_mol": {"ωB97M-V": 9.3, "PBE0-D3(BJ)": 2.5, "r²SCAN-D4": 2.3, "LC-ωPBE-D3(BJ)": 9.0, "CCSD(T)": 11.4, "ωB97M-V in C-PCM": 7.8}, "energy_without_thermal_terms_by_ωB97M-V_kJ_per_mol": -40.3, "centre": "Si2", "centre's_charge": 1.93, "centre's_neighbours": [{"atoms": "Si2–O6", "group": "O(Si), which leaves", "length_ang": 1.676, "bond_order": 0.67, "charge": -1.05, "hydrogen_bonds_accepted": 0}, {"atoms": "Si2–O1", "group": "OH", "length_ang": 1.606, "bond_order": 0.83, "charge": -0.93, "hydrogen_bonds_accepted": 0, "angle_from_the_leaving_atom": 112}, {"atoms": "Si2–O3", "group": "OH", "length_ang": 1.606, "bond_order": 0.83, "charge": -0.93, "hydrogen_bonds_accepted": 0, "angle_from_the_leaving_atom": 112}, {"atoms": "Si2–O4", "group": "O(Si)", "length_ang": 1.701, "bond_order": 0.61, "charge": -1.03, "hydrogen_bonds_accepted": 1, "angle_from_the_leaving_atom": 88}]}, {"point": "saddle 1", "what": "Between the two ends of its descents, Si2–O9 forms.", "unstable_mode_per_cm": "51i", "that_mode_mostly_changes": ["Si2–O9"], "free_energy_at_25_C_kJ_per_mol": {"ωB97M-V": 20.6, "PBE0-D3(BJ)": 21.6, "r²SCAN-D4": 18.3, "LC-ωPBE-D3(BJ)": 23.9, "CCSD(T)": 24.5, "ωB97M-V in C-PCM": 19.3}, "energy_without_thermal_terms_by_ωB97M-V_kJ_per_mol": -30.1, "centre": "Si2", "centre's_charge": 1.91, "centre's_neighbours": [{"atoms": "Si2–O6", "group": "O(Si), which leaves", "length_ang": 1.696, "bond_order": 0.63, "charge": -1.02, "hydrogen_bonds_accepted": 1}, {"atoms": "Si2–O1", "group": "OH", "length_ang": 1.611, "bond_order": 0.82, "charge": -0.92, "hydrogen_bonds_accepted": 0, "angle_from_the_leaving_atom": 117}, {"atoms": "Si2–O3", "group": "OH", "length_ang": 1.629, "bond_order": 0.77, "charge": -0.9, "hydrogen_bonds_accepted": 0, "angle_from_the_leaving_atom": 117}, {"atoms": "Si2–O4", "group": "O(Si)", "length_ang": 1.695, "bond_order": 0.64, "charge": -1.05, "hydrogen_bonds_accepted": 0, "angle_from_the_leaving_atom": 87}, {"atoms": "Si2–O9", "group": "OH₂", "length_ang": 2.621, "bond_order": 0.11, "charge": -0.77, "hydrogen_bonds_accepted": 0, "angle_from_the_leaving_atom": 81}]}, {"point": "intermediate 1", "what": "an adduct", "molecules": "Si₂H₆O₅ + 3 H₂O", "free_energy_at_25_C_kJ_per_mol": {"ωB97M-V": 3.2, "PBE0-D3(BJ)": 2.6, "r²SCAN-D4": -2.4, "LC-ωPBE-D3(BJ)": 1.5, "CCSD(T)": 7.3, "ωB97M-V in C-PCM": 7.8}, "energy_without_thermal_terms_by_ωB97M-V_kJ_per_mol": -50.5, "centre": "Si2", "centre's_charge": 1.86, "centre's_neighbours": [{"atoms": "Si2–O6", "group": "O(Si), which leaves", "length_ang": 1.725, "bond_order": 0.61, "charge": -1.02, "hydrogen_bonds_accepted": 1}, {"atoms": "Si2–O1", "group": "OH", "length_ang": 1.661, "bond_order": 0.72, "charge": -0.91, "hydrogen_bonds_accepted": 0, "angle_from_the_leaving_atom": 119}, {"atoms": "Si2–O3", "group": "OH", "length_ang": 1.66, "bond_order": 0.72, "charge": -0.91, "hydrogen_bonds_accepted": 0, "angle_from_the_leaving_atom": 120}, {"atoms": "Si2–O4", "group": "O(Si)", "length_ang": 1.814, "bond_order": 0.52, "charge": -1.08, "hydrogen_bonds_accepted": 0, "angle_from_the_leaving_atom": 83}, {"atoms": "Si2–O10", "group": "OH₂", "length_ang": 1.833, "bond_order": 0.44, "charge": -0.72, "hydrogen_bonds_accepted": 0, "angle_from_the_leaving_atom": 91}]}, {"point": "saddle 2", "what": "Between the two ends of its descents, H17 moves from O8 to O7.", "unstable_mode_per_cm": "543i", "that_mode_mostly_changes": ["O7–H17", "O8–H17"], "free_energy_at_25_C_kJ_per_mol": {"ωB97M-V": 12.5, "PBE0-D3(BJ)": 6.1, "r²SCAN-D4": -1.0, "LC-ωPBE-D3(BJ)": 9.1, "CCSD(T)": 19.3, "ωB97M-V in C-PCM": 17.0}, "energy_without_thermal_terms_by_ωB97M-V_kJ_per_mol": -42.6, "note": "By ωB97M-V, with the thermal terms, it lies under a neighbouring minimum, and so is no barrier from that side.", "centre": "Si2", "centre's_charge": 1.86, "centre's_neighbours": [{"atoms": "Si2–O6", "group": "O(Si), which leaves", "length_ang": 1.832, "bond_order": 0.51, "charge": -1.08, "hydrogen_bonds_accepted": 0}, {"atoms": "Si2–O1", "group": "OH", "length_ang": 1.678, "bond_order": 0.68, "charge": -0.88, "hydrogen_bonds_accepted": 1, "angle_from_the_leaving_atom": 94}, {"atoms": "Si2–O3", "group": "OH", "length_ang": 1.664, "bond_order": 0.72, "charge": -0.91, "hydrogen_bonds_accepted": 0, "angle_from_the_leaving_atom": 94}, {"atoms": "Si2–O4", "group": "O(Si)", "length_ang": 1.723, "bond_order": 0.62, "charge": -1.02, "hydrogen_bonds_accepted": 1, "angle_from_the_leaving_atom": 82}, {"atoms": "Si2–O8", "group": "OH₂", "length_ang": 1.79, "bond_order": 0.49, "charge": -0.77, "hydrogen_bonds_accepted": 0, "angle_from_the_leaving_atom": 171}], "other_changing_bonds": [{"atoms": "O7–H17", "length_ang": 1.212, "bond_order": 0.42}, {"atoms": "O8–H17", "length_ang": 1.205, "bond_order": 0.42}]}, {"point": "intermediate 2", "what": "an adduct", "molecules": "Si₂H₅O₅⁻ + H₃O⁺ + 2 H₂O", "free_energy_at_25_C_kJ_per_mol": {"ωB97M-V": 20.7, "PBE0-D3(BJ)": 14.4, "r²SCAN-D4": 7.4, "LC-ωPBE-D3(BJ)": 18.2, "CCSD(T)": 27.7, "ωB97M-V in C-PCM": 27.7}, "energy_without_thermal_terms_by_ωB97M-V_kJ_per_mol": -42.3, "centre": "Si2", "centre's_charge": 1.86, "centre's_neighbours": [{"atoms": "Si2–O6", "group": "O(Si), which leaves", "length_ang": 1.865, "bond_order": 0.48, "charge": -1.08, "hydrogen_bonds_accepted": 0}, {"atoms": "Si2–O1", "group": "OH", "length_ang": 1.685, "bond_order": 0.67, "charge": -0.88, "hydrogen_bonds_accepted": 1, "angle_from_the_leaving_atom": 92}, {"atoms": "Si2–O3", "group": "OH", "length_ang": 1.67, "bond_order": 0.72, "charge": -0.92, "hydrogen_bonds_accepted": 0, "angle_from_the_leaving_atom": 92}, {"atoms": "Si2–O4", "group": "O(Si)", "length_ang": 1.729, "bond_order": 0.61, "charge": -1.02, "hydrogen_bonds_accepted": 1, "angle_from_the_leaving_atom": 81}, {"atoms": "Si2–O8", "group": "OH", "length_ang": 1.75, "bond_order": 0.55, "charge": -0.85, "hydrogen_bonds_accepted": 1, "angle_from_the_leaving_atom": 171}]}, {"point": "held point 1", "what": "No clearly lower saddle was found for this part, in which Si2–O6 breaks. So B3LYP-D4 held that bond at a series of lengths, and relaxed each structure from its neighbour, starting from an arrangement that the learned potential had searched for. This is that scan's highest point.", "scan's_lengths_ang": [1.87, 1.95, 2.11, 2.28, 2.45, 2.61], "scan's_B3LYP-D4_energies_above_a_minimum_with_the_bond_whole_kJ_per_mol": [0.7, 1.9, 6.5, 8.3, 5.6, 1.0], "free_energy_at_25_C_kJ_per_mol": {"ωB97M-V": 30.6, "PBE0-D3(BJ)": 26.3, "r²SCAN-D4": 18.2, "LC-ωPBE-D3(BJ)": 31.9, "CCSD(T)": 39.2, "ωB97M-V in C-PCM": 43.0}, "energy_without_thermal_terms_by_ωB97M-V_kJ_per_mol": -29.4, "centre": "Si2", "centre's_charge": 1.89, "centre's_neighbours": [{"atoms": "Si2–O6", "group": "O(Si), which leaves", "length_ang": 2.281, "bond_order": 0.23, "charge": -1.14, "hydrogen_bonds_accepted": 0}, {"atoms": "Si2–O1", "group": "OH", "length_ang": 1.658, "bond_order": 0.71, "charge": -0.88, "hydrogen_bonds_accepted": 1, "angle_from_the_leaving_atom": 84}, {"atoms": "Si2–O3", "group": "OH", "length_ang": 1.646, "bond_order": 0.75, "charge": -0.91, "hydrogen_bonds_accepted": 0, "angle_from_the_leaving_atom": 85}, {"atoms": "Si2–O4", "group": "O(Si)", "length_ang": 1.674, "bond_order": 0.68, "charge": -1.02, "hydrogen_bonds_accepted": 1, "angle_from_the_leaving_atom": 75}, {"atoms": "Si2–O8", "group": "OH", "length_ang": 1.691, "bond_order": 0.63, "charge": -0.86, "hydrogen_bonds_accepted": 1, "angle_from_the_leaving_atom": 176}]}, {"point": "the products' complex", "molecules": "Si₂H₆O₅ + 3 H₂O", "free_energy_at_25_C_kJ_per_mol": {"ωB97M-V": -87.1, "PBE0-D3(BJ)": -88.6, "r²SCAN-D4": -94.0, "LC-ωPBE-D3(BJ)": -84.8, "CCSD(T)": -87.2, "ωB97M-V in C-PCM": -88.6}, "energy_without_thermal_terms_by_ωB97M-V_kJ_per_mol": -141.4, "centre": "Si2", "centre's_charge": 1.95, "centre's_neighbours": [{"atoms": "Si2–O6", "group": "OH(Si), which leaves", "length_ang": 3.745, "bond_order": 0, "charge": -0.91, "hydrogen_bonds_accepted": 1}, {"atoms": "Si2–O1", "group": "OH", "length_ang": 1.635, "bond_order": 0.76, "charge": -0.94, "hydrogen_bonds_accepted": 0}, {"atoms": "Si2–O3", "group": "OH", "length_ang": 1.629, "bond_order": 0.77, "charge": -0.94, "hydrogen_bonds_accepted": 0}, {"atoms": "Si2–O4", "group": "O(Si)", "length_ang": 1.635, "bond_order": 0.7, "charge": -1.03, "hydrogen_bonds_accepted": 0}, {"atoms": "Si2–O9", "group": "OH", "length_ang": 1.633, "bond_order": 0.76, "charge": -0.91, "hydrogen_bonds_accepted": 0}]}], "barrier": {"at_25_C_kJ_per_mol": {"ωB97M-V": 30.6, "PBE0-D3(BJ)": 26.3, "r²SCAN-D4": 20.6, "LC-ωPBE-D3(BJ)": 31.9, "CCSD(T)": 39.2, "ωB97M-V in C-PCM": 43.0}, "range_over_the_methods_kJ_per_mol": 22.4, "that_range_as_percent_of_ωB97M-V's_barrier": 73, "by_ωB97M-V_it_runs": "from the separate reactants to held point 1", "its_parts_by_ωB97M-V_kJ_per_mol": {"energy_in_a_vacuum": -12.3, "the_continuum": -17.2, "zero_point_energy": 11.7, "thermal_enthalpy": -5.0, "minus_T_times_entropy": 53.3}, "the_same_rise_by_the_structures'_B3LYP-D4_kJ_per_mol": 16.1}, "rates": [{"celsius": 25, "barrier_by_ωB97M-V_kJ_per_mol": 30.6, "log10_of_the_rate_per_second_in_pure_water": {"ωB97M-V": 7.4, "PBE0-D3(BJ)": 8.2, "r²SCAN-D4": 9.2, "LC-ωPBE-D3(BJ)": 7.2, "CCSD(T)": 5.9, "ωB97M-V in C-PCM": 5.3}}, {"celsius": 80, "barrier_by_ωB97M-V_kJ_per_mol": 40.7, "log10_of_the_rate_per_second_in_pure_water": {"ωB97M-V": 6.8, "PBE0-D3(BJ)": 7.5, "r²SCAN-D4": 8.7, "LC-ωPBE-D3(BJ)": 6.7, "CCSD(T)": 5.6, "ωB97M-V in C-PCM": 5.0}}, {"celsius": 160, "barrier_by_ωB97M-V_kJ_per_mol": 55.6, "log10_of_the_rate_per_second_in_pure_water": {"ωB97M-V": 6.3, "PBE0-D3(BJ)": 6.8, "r²SCAN-D4": 7.8, "LC-ωPBE-D3(BJ)": 6.1, "CCSD(T)": 5.2, "ωB97M-V in C-PCM": 4.8}}], "another_path": {"mechanism": "associative: the centre takes a new group, and the bond breaks afterwards", "points": ["the reactants' complex", "saddle 1", "intermediate 1", {"point": "saddle 3", "what": "Between the two ends of its descents, Si2–O6 breaks and H16 moves from O7 to O9.", "unstable_mode_per_cm": "171i", "that_mode_mostly_changes": ["Si2–O6"], "free_energy_at_25_C_kJ_per_mol": {"ωB97M-V": 32.9, "PBE0-D3(BJ)": 27.6, "r²SCAN-D4": 18.6, "LC-ωPBE-D3(BJ)": 31.4, "CCSD(T)": 41.1, "ωB97M-V in C-PCM": 43.2}, "energy_without_thermal_terms_by_ωB97M-V_kJ_per_mol": -22.2, "centre": "Si2", "centre's_charge": 1.88, "centre's_neighbours": [{"atoms": "Si2–O6", "group": "O(Si), which leaves", "length_ang": 2.147, "bond_order": 0.29, "charge": -1.07, "hydrogen_bonds_accepted": 1}, {"atoms": "Si2–O1", "group": "OH", "length_ang": 1.656, "bond_order": 0.73, "charge": -0.92, "hydrogen_bonds_accepted": 0, "angle_from_the_leaving_atom": 86}, {"atoms": "Si2–O3", "group": "OH", "length_ang": 1.647, "bond_order": 0.75, "charge": -0.92, "hydrogen_bonds_accepted": 0, "angle_from_the_leaving_atom": 90}, {"atoms": "Si2–O4", "group": "O(Si)", "length_ang": 1.688, "bond_order": 0.65, "charge": -1.02, "hydrogen_bonds_accepted": 1, "angle_from_the_leaving_atom": 77}, {"atoms": "Si2–O7", "group": "OH", "length_ang": 1.719, "bond_order": 0.58, "charge": -0.84, "hydrogen_bonds_accepted": 1, "angle_from_the_leaving_atom": 171}], "other_changing_bonds": [{"atoms": "O7–H16", "length_ang": 1.416, "bond_order": 0.25}, {"atoms": "O9–H16", "length_ang": 1.066, "bond_order": 0.58}]}, "the products' complex"], "barrier_at_25_C_kJ_per_mol": {"ωB97M-V": 32.9, "PBE0-D3(BJ)": 27.6, "r²SCAN-D4": 21.0, "LC-ωPBE-D3(BJ)": 31.4, "CCSD(T)": 41.1, "ωB97M-V in C-PCM": 43.2}}, "net_reaction": {"about": "That bond's reaction with the neutral reagent, between separate molecules in the continuum with no explicit water, each at 1 mol/L but for water, which is pure. Against eight measured equilibria, ωB97M-V's net reactions are 28 kJ/mol (109%) too favourable for the four in which HF replaces a borate's OH, and 6 (47%) off on average for the rest.", "smiles": "O + O[Si]1(O)O[SiH2]O1 >> O[SiH2]O[Si](O)(O)O", "free_energy_at_25_C_kJ_per_mol": {"ωB97M-V": -83.4, "PBE0-D3(BJ)": -82.4, "r²SCAN-D4": -86.9, "LC-ωPBE-D3(BJ)": -82.0, "CCSD(T)": -84.0, "ωB97M-V in C-PCM": -86.4}, "energy_without_thermal_terms_by_ωB97M-V_kJ_per_mol": -110.1}, "other_saddles_or_held_points": {"about": "These are the structures' own B3LYP-D4 energies, with no thermal terms, above the reactants' complex. None is on the paths above.", "list": [{"between": ["intermediate 2", "an adduct"], "is_a_saddle": true, "energy_kJ_per_mol": 25.4, "changing_bonds_ang": ["O–H 1.17", "O–H 1.25"]}, {"between": ["the products' complex", "an adduct"], "is_a_saddle": true, "energy_kJ_per_mol": 28.5, "changing_bonds_ang": ["Si–O 1.77", "Si–O 1.91"]}]}, "starts_in_the_search": 9300, "doubts": ["Some of these results are doubtful; see the notes after them."], "series": ["Si(OH)₂ in a ring of O and SiH₂, in which what changes is the ring's size", "Si(OH)₂–O in the ring Si(OH)₂O(SiH₂O) with each etchant"], "structures_ang": {"the separate cluster": ["O -1.271 0.825 1.403", "Si -0.154 -0.084 0.666", "O 0.462 -1.103 1.757", "O 0.996 0.753 -0.220", "Si 0.536 -0.027 -1.648", "O -0.622 -0.862 -0.741", "H -1.728 1.535 0.924", "H 0.247 -1.018 2.699", "H -0.051 0.883 -2.644", "H 1.585 -0.902 -2.197"], "the reactants' complex": ["O -0.644 -0.494 -1.835", "Si -0.256 0.991 -1.362", "O -1.267 1.681 -0.323", "O 1.374 1.145 -0.903", "Si 1.696 2.150 -2.218", "O 0.078 1.991 -2.665", "O -1.398 -2.374 -0.167", "O 2.145 -0.158 1.400", "O -0.212 -1.339 2.062", "O -2.306 0.385 1.701", "H -0.961 -1.212 -1.205", "H -1.711 1.169 0.423", "H 2.061 3.522 -1.828", "H 2.630 1.558 -3.190", "H -1.018 -3.227 -0.425", "H -0.092 -1.826 2.891", "H 2.821 -0.818 1.182", "H 1.983 0.328 0.560", "H -0.942 -2.125 0.675", "H 0.669 -0.928 1.851", "H -3.066 -0.164 1.454", "H -1.585 -0.255 1.923"], "saddle 1": ["O 1.598 -1.005 0.459", "Si 1.471 0.488 1.052", "O 2.608 1.571 0.620", "O 1.609 0.368 2.737", "Si 0.057 0.946 2.979", "O -0.099 1.078 1.300", "O 0.682 -1.566 -1.985", "O -1.916 -1.987 -1.455", "O 0.853 1.108 -1.418", "O -2.283 0.451 -0.277", "H 1.323 -1.253 -0.465", "H 2.608 1.790 -0.326", "H -0.867 -0.040 3.565", "H 0.007 2.248 3.666", "H 1.086 -2.196 -2.600", "H -0.274 -1.822 -1.881", "H -2.497 -2.019 -2.230", "H -2.103 -1.112 -1.026", "H -0.023 1.523 -1.438", "H 0.741 0.246 -1.876", "H -1.520 0.679 0.302", "H -3.061 0.504 0.299"], "intermediate 1": ["O 0.968 0.277 -2.373", "Si 1.149 0.092 -0.732", "O 2.160 1.094 0.120", "O 2.317 -1.292 -0.844", "Si 1.311 -2.316 -0.045", "O 0.189 -1.075 0.101", "O -2.482 0.768 -1.588", "O -0.756 2.065 1.897", "O -1.276 -0.554 2.348", "O -0.158 1.360 -0.524", "H 1.490 -0.354 -2.889", "H 3.024 0.699 0.309", "H 1.803 -2.788 1.268", "H 0.803 -3.449 -0.846", "H -2.660 -0.180 -1.480", "H -2.502 0.915 -2.547", "H -0.981 1.153 2.218", "H 0.007 2.347 2.424", "H -0.809 -0.802 1.513", "H -2.206 -0.781 2.199", "H -0.348 1.681 0.422", "H -1.045 1.140 -0.950"], "saddle 2": ["O -1.338 -0.610 1.068", "Si -0.840 -1.006 -0.484", "O -1.990 -1.578 -1.543", "O 0.824 -0.807 -0.884", "Si 1.284 -2.354 -0.422", "O -0.267 -2.679 -0.006", "O 0.026 2.533 -0.108", "O -1.153 0.657 -1.069", "O -0.525 1.689 2.349", "O 2.347 1.461 -0.794", "H -1.261 -1.352 1.688", "H -2.079 -2.542 -1.527", "H 2.253 -2.340 0.696", "H 1.816 -3.146 -1.553", "H -0.120 2.379 0.871", "H 0.980 2.286 -0.291", "H -0.584 1.612 -0.606", "H -2.088 0.881 -1.199", "H -1.280 2.116 2.783", "H -0.881 0.851 1.966", "H 3.004 1.353 -0.089", "H 1.874 0.594 -0.845"], "intermediate 2": ["O -1.334 -0.614 1.089", "Si -0.858 -1.005 -0.479", "O -1.997 -1.701 -1.484", "O 0.807 -0.800 -0.901", "Si 1.309 -2.315 -0.387", "O -0.220 -2.672 0.063", "O 0.006 2.539 -0.124", "O -1.220 0.594 -1.091", "O -0.461 1.694 2.272", "O 2.246 1.497 -0.849", "H -1.222 -1.353 1.706", "H -2.029 -2.665 -1.404", "H 2.297 -2.230 0.713", "H 1.856 -3.132 -1.494", "H -0.128 2.355 0.870", "H 0.966 2.271 -0.346", "H -0.558 1.761 -0.575", "H -2.165 0.778 -1.188", "H -1.187 2.135 2.739", "H -0.839 0.843 1.931", "H 2.926 1.414 -0.163", "H 1.804 0.609 -0.896"], "held point 1": ["O -1.254 -0.727 1.073", "Si -0.887 -0.863 -0.538", "O -1.889 -1.717 -1.526", "O 0.740 -0.818 -0.933", "Si 1.310 -2.356 -0.497", "O -0.083 -2.910 0.068", "O -0.076 2.587 0.237", "O -1.377 0.701 -0.955", "O -0.592 1.540 2.510", "O 2.131 1.495 -0.438", "H -1.003 -1.532 1.556", "H -1.735 -2.673 -1.468", "H 2.414 -2.187 0.484", "H 1.854 -3.026 -1.707", "H -0.247 2.298 1.211", "H 0.877 2.274 -0.003", "H -1.503 0.875 -1.899", "H -0.661 1.940 -0.294", "H -1.365 1.911 2.964", "H -0.900 0.693 2.106", "H 1.714 0.638 -0.704", "H 2.531 1.855 -1.246"], "the products' complex": ["O -0.264 -1.960 1.332", "Si -1.489 -0.893 1.145", "O -1.208 0.520 1.906", "O -1.768 -0.649 -0.448", "Si -1.150 -0.614 -1.967", "O 0.372 0.016 -1.975", "O 1.954 -0.903 0.115", "O 1.290 1.459 1.355", "O -2.835 -1.480 1.859", "O 0.576 2.509 -1.084", "H 0.607 -1.712 0.937", "H -0.313 0.926 1.784", "H -1.025 -1.990 -2.488", "H -2.068 0.209 -2.783", "H 1.571 -0.662 -0.760", "H 2.794 -1.353 -0.064", "H 1.864 1.837 2.039", "H 0.472 0.981 -1.723", "H 1.742 0.646 1.028", "H -3.291 -2.231 1.451", "H 0.897 2.293 -0.176", "H 1.272 3.053 -1.482"], "saddle 3": ["O -0.941 -1.582 -1.695", "Si -0.623 -0.427 -0.551", "O -1.700 0.807 -0.378", "O 0.946 -0.228 0.035", "Si 1.684 0.631 -1.215", "O 0.351 0.660 -2.126", "O -1.160 -1.365 0.786", "O 1.901 -0.528 2.538", "O -0.433 -1.195 3.150", "O -1.268 2.702 -2.424", "H -0.689 -1.299 -2.586", "H -1.674 1.522 -1.050", "H 2.165 1.943 -0.719", "H 2.828 -0.141 -1.755", "H -2.064 -1.710 0.717", "H -0.801 -1.252 2.151", "H 1.659 -0.438 1.579", "H 2.536 -1.261 2.585", "H 0.574 -0.924 3.027", "H -0.890 -0.464 3.603", "H -1.833 2.559 -3.198", "H -0.568 1.989 -2.473"]}, "notes_on_the_results": {"doubts": ["The highest point of the climb is held point 1, and no saddle, so the barrier is only a rough one."]}, "run_times": ["search by a learned potential (OrbMol-v2) plus a model of solvation, 5 runs (12 to 22 atoms): 111 to 1,857 s each on 16 vCPUs (AMD EPYC, Intel Xeon).", "convergence of saddles, with the descents to their ends, by B3LYP-D4 in C-PCM water, in PySCF, 6 runs (22 atoms): 302 to 651 s each on 8 vCPUs (AMD EPYC, Intel Xeon).", "relaxation of the lowest candidates by B3LYP-D4 in C-PCM water, in PySCF, 4 runs (22 atoms): 218 to 391 s each on 8 vCPUs (AMD EPYC).", "vibrations by B3LYP-D4 in C-PCM water, in PySCF, 10 runs (13 to 22 atoms): 92 to 598 s each on 16 vCPUs (AMD EPYC, Intel Xeon).", "def2-TZVPD single points in PySCF, in four functionals in SMD water, and in ωB97M-V also in C-PCM and a vacuum, 16 runs (3 to 22 atoms): 18 to 688 s each on 4 vCPUs (AMD EPYC, Intel Xeon).", "relaxed scan of a bond by B3LYP-D4 in C-PCM water, in PySCF (22 atoms): 177 s on 8 vCPUs (AMD EPYC).", "search by a learned potential (OrbMol-v2) plus a model of solvation, 2 runs (3 to 10 atoms): 10 to 257 s each on 4 vCPUs (AMD EPYC).", "relaxation of the lowest candidates by B3LYP-D4 in C-PCM water, in PySCF, 4 runs (3 to 13 atoms): 17 to 208 s each on 4 vCPUs (AMD EPYC).", "vibrations by B3LYP-D4 in C-PCM water, in PySCF, 3 runs (3 to 12 atoms): 7 to 235 s each on 4 vCPUs (AMD EPYC, Intel Xeon)."]}